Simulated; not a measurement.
{"formula": "AgNiF5", "space_group": "C2/c", "property": "surface energy and band edges", "of": {"face": "(0 1 0)", "termination": "half a plane of F, with 3 F at 1.46 Å beneath it as cut"}, "method": {"name": "r²SCAN+U (U = 2.4 eV on Ni) on a slab, with HSE06 for the band edges that are marked so", "program": "dft", "known_error": "Magnets with a gap are untested, and on ten faces of other crystals ionisation energies were on average 0.8 eV too low in r²SCAN and 0.4 eV off in HSE06, and up to 1.7 and 1.1 too low. No slab in those tests had a U."}, "notes": ["The slab was started in the crystal's magnetic order, and no other was tried at the face.", "The moments are sizes, for each element's outermost atoms, however deep those lie. Each is within a sphere whose radius is about 0.4 of its atom's shortest bond, so a change in that bond at the face changes the value by that alone.", "The cut leaves half of one plane on each side, and a face that ends in a whole plane can have very different values.", "The cut breaks 8.1 Ni–F (1.96 Å) bonds per nm², for the two new faces together.", "With a U, the d or f electrons at a face may have several states, and no other was sought.", "The slab is bare and stoichiometric. A learned potential (PET-OMat) chose its cut and starting positions, from which r²SCAN+U relaxed it, with its middle held. A reconstruction may have been missed.", "The remaining notes are on the crystal's structure and ground state.", "A non-collinear magnetic order, of which none was calculated, may be lower.", "In our tests on five chlorides and bromides, the gap in r²SCAN with a U was up to 1.5 eV too narrow. We have tested no fluoride, whose gap may be several eV too narrow.", "r²SCAN+U can choose the wrong magnetic order, or give one to a crystal that really has none."], "values": {"surface_energy_J_per_m2": 0.46, "ionisation_energy_eV": 9.13, "electron_affinity_eV": 8.37, "ionisation_energy_hse06_eV": 9.65, "electron_affinity_hse06_eV": 8.17, "gap_at_face_eV": 0.76, "tensile_surface_stress_averaged_over_directions_N_per_m": 0.1, "outer_atoms_move_out_from_slab_middle_A": {"F": 0.02}, "moment_within_spheres_of_topmost_atoms_μB": {"Ni": 1.7}, "their_moment_within_spheres_in_the_crystal_μB": {"Ni": 1.68}}, "structure": {"cell": {"a": 7.083, "b": 7.5, "c": 7.498, "beta": 112.05}, "sites": [["Ag", "4a", 0, 0, 0], ["Ni", "4b", 0, 0.5, 0], ["F", "4e", 0, 0.4412, 0.25], ["F", "8f", 0.0374, 0.2483, 0.9493], ["F", "8f", 0.1996, 0.0503, 0.3827]], "relaxed_in": "r²SCAN+U (U = 2.4 eV on Ni)", "starting_structure": "a calculated one, made by putting other elements into a structure from the Materials Project or the Crystallography Open Database and relaxing it with the learned potential PET-OMat", "slab": {"atoms": 84, "thickness_A": 22.5, "surface_cell": {"a": 7.08, "b": 7.5, "gamma": 112.0}}}, "ground_state": {"method": "r²SCAN+U", "program": "dft", "energy_above_hull_meV_per_atom": 19, "magnetic_order": "antiferromagnetic"}, "run_times": {"this_property": ["The learned potential PET-OMat, first guess at the structure, which DFT may not use (28 atoms): 13 s on 4 vCPUs (Intel Xeon).", "The learned potential PET-OMat, screening and relaxations of candidate slabs, 4 runs: from 2.0 min (at most 96 atoms, 1 face) to 9.3 min (at most 194 atoms, 5 faces) on 16 vCPUs (AMD EPYC), summing to 23 min.", "r²SCAN+U relaxation in a fixed cell, 9 runs (spin-polarised, cell with vacuum): from 72 s (56 atoms, 12 k-points, 7 steps) to 25 min (84 atoms, 30 k-points, 14 steps) on 16 vCPUs (AMD EPYC), summing to 49 min.", "r²SCAN+U single point, 4 runs (spin-polarised): from 50 s (28 atoms, 96 k-points) to 6.2 min (56 atoms, 16 k-points, cell with vacuum) on 4 vCPUs (Intel Xeon), summing to 9.2 min.", "r²SCAN+U single point, 12 runs (spin-polarised): from 48 s (56 atoms, 9 k-points, cell with vacuum) to 18 min (84 atoms, 64 k-points, cell with vacuum) on 16 vCPUs (AMD EPYC), summing to 58 min.", "r²SCAN+U single point, 2 runs (56 atoms, 16 k-points, spin-polarised, cell with vacuum): 6 s each on one H100 GPU.", "r²SCAN+U single point with band energies, 5 runs (spin-polarised): from 9 s (28 atoms, 3×3×3 k-mesh, bands at 1 k-point) to 5.2 min (84 atoms, 16 k-points, bands at 20 k-points, cell with vacuum) on 16 vCPUs (AMD EPYC), summing to 14 min.", "HSE06 single point with band energies (28 atoms, 3×3×3 k-mesh, bands at 5 k-points, spin-polarised): 71 s on 16 vCPUs (AMD EPYC).", "HSE06 single point, 4 runs (56 atoms, 9 k-points, spin-polarised, cell with vacuum): 7.3 to 12 min each on 16 vCPUs (AMD EPYC), summing to 34 min.", "Together these used 48 vCPU-hours and 12 s of an H100.", "These runs were for 4 cuts of its faces together."]}}